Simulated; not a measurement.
{"formula": "C3H5KN2O5", "space_group": "Pnnm", "property": "relaxed structure and formation energy", "method": {"name": "r²SCAN+rVV10", "program": "dft", "known_error": "On molecular and organic crystals with hydrogen in our tests, none with a Hubbard U, it put 14 formation energies 0.1 eV per atom below their measured enthalpies, and made volumes 5% too small, on average. Its competing phases and elements may have used any of our builds. Put on one zero, their energies agreed within 0.13 meV per atom in nine of ten, but about one magnetic run in fifty ended in another state."}, "notes": ["The hull is built from a list of measured and predicted phases of these elements, in the same method. Most of those were relaxed by a learned potential and then loosely by DFT, which in a few left the potential's cell as it was.", "The formation energy leaves out zero-point energy, which matters with so much hydrogen, and in our tests those of compounds rich in N–H bonds lay 0.06 to 0.19 eV per atom below their measured enthalpies.", "An organic compound can lie far above the hull and still keep, since its bonds change only over high barriers.", "The groups are judged by their atoms' distances, and leave out bonds to metals.", "A label such as C1 counts that element's sites, in the structure's order.", "The formation energy is relative to bcc K, graphite, O₂ molecules, N₂ molecules and H₂ molecules.", "Our list of phases has no other structure of this formula, so none was compared.", "The gap in r²SCAN+rVV10 is typically 20 to 30% too narrow, by our tests."], "caution": "Some of these results are doubtful; see the notes after them.", "values": {"formation_energy_eV_per_atom": -0.998, "energy_above_hull_meV_per_atom": 56, "cohesive_energy_eV_per_atom": 4.72, "band_gap_eV": 3.49, "gap_is_direct": false, "least_direct_gap_eV": 3.57, "density_g_per_cm3": 1.97, "volume_Å3_per_atom": 9.93, "magnetic_order": "none", "covalent_groups_of_non_metals_per_formula_unit": {"C3H3N2O4": 1, "H2O": 1}, "dimensions_of_bonding": 3, "is_polar": false, "nearest_neighbours_Å": {"O–H": 0.97, "N–H": 1.01, "C–O": 1.23, "K–O": 2.67}, "neighbours": {"K": "8 O at 2.67 to 2.90 Å", "C1": "2 O at 1.25 Å (127° apart) and 1 C at 1.55 Å", "C2": "1 O at 1.24 Å and 2 N at 1.33 and 1.41 Å", "C3": "1 O at 1.23 Å, 1 N at 1.35 Å (O–C–N 125°) and 1 C at 1.55 Å", "O1": "1 C at 1.25 Å", "O2, O4 and O5": "1 C at 1.23 to 1.25 Å and 2 K at 2.67 to 2.90 Å", "O3": "2 H at 0.97 and 0.98 Å (106° apart) and 2 K at 2.78 Å (K–O–K 74°)", "N1": "2 H at 1.01 and 1.02 Å (122° apart) and 1 C at 1.33 Å", "N2": "1 H at 1.03 Å and 2 C at 1.35 and 1.41 Å (C–N–C 126°)", "H1 and H3": "1 O at 0.97 to 0.98 Å, facing 1 O at 1.76 to 1.91 Å (O–H···O 175 to 179°)", "H2, H4 and H5": "1 N at 1.01 to 1.03 Å, facing 1 O at 1.87 to 1.91 Å (N–H···O 129 to 166°)"}, "shortest_distances_of_other_pairs_Å": {"K–K": 3.19}, "lowest_mixture_of_other_formulas": [{"formula": "KHCO3", "space_group": "P-1", "share_of_atoms": 0.375, "formation_energy_eV_per_atom": -1.664, "structure_is_from": "the Materials Project"}, {"formula": "NH4HCO3", "space_group": "Pccn", "share_of_atoms": 0.312, "formation_energy_eV_per_atom": -0.965, "structure_is_from": "the Materials Project"}, {"formula": "NH4CH2O2N", "space_group": "Ibam", "share_of_atoms": 0.172, "formation_energy_eV_per_atom": -0.731, "structure_is_from": "the Materials Project"}, {"formula": "C", "share_of_atoms": 0.078}, {"formula": "N2", "space_group": "P4_2/mnm", "share_of_atoms": 0.062, "formation_energy_eV_per_atom": -0.047, "structure_is_from": "the Materials Project"}], "energy_above_that_mixture_meV_per_atom": 56}, "measured": ["Measured at an unlisted temperature: a = 7.731 Å, b = 12.799 Å and c = 6.931 Å (Zhang, Acta Crystallographica E, 2009; COD 2221179). The relaxed volume is 7.3% smaller. In the measured cell, the relaxed fractional coordinates put every atom but H within 0.07 Å of its measured place, and every H within 0.19 Å. A measured place of H is often rough, above all where it was found with X-rays, which hardly see H and put it too near the atom that it is bonded to. One K atom's nearest K in the measured crystal lies at 3.37 Å, and in the relaxed one those two lie 3.19 Å apart. Either the calculation or the measurement may be at fault, since published coordinates are often much less sure than the cell.", "Measured: volume 10.72 Å³/atom (296 K, diffraction)."], "structure": {"cell": {"a": 7.669, "b": 12.686, "c": 6.531}, "sites": [["K", "4e", 0, 0, 0.2439], ["C", "4g", 0.1692, 0.2474, 0], ["C", "4g", 0.3637, 0.8584, 0], ["C", "4g", 0.3712, 0.2514, 0], ["O", "4g", 0.0946, 0.3349, 0], ["O", "4g", 0.0991, 0.1584, 0], ["O", "4g", 0.2171, 0.5381, 0], ["O", "4g", 0.3048, 0.9493, 0], ["O", "4g", 0.4446, 0.3375, 0], ["N", "4g", 0.2629, 0.7731, 0], ["N", "4g", 0.4547, 0.1573, 0], ["H", "4g", 0.1111, 0.5799, 0], ["H", "4g", 0.1315, 0.785, 0], ["H", "4g", 0.1795, 0.4642, 0], ["H", "4g", 0.3165, 0.7001, 0], ["H", "4g", 0.3831, 0.0889, 0]], "relaxed_in": "r²SCAN+rVV10", "before_relaxation": {"source": "a measured one from the Crystallography Open Database", "space_group": "Pnnm", "cell": {"a": 7.731, "b": 12.799, "c": 6.931}, "sites": [["K", "4e", 0, 0, 0.2434], ["C", "4g", 0.17, 0.2445, 0], ["C", "4g", 0.3632, 0.8575, 0], ["C", "4g", 0.371, 0.2509, 0], ["O", "4g", 0.0938, 0.3299, 0], ["O", "4g", 0.1046, 0.1553, 0], ["O", "4g", 0.2184, 0.5345, 0], ["O", "4g", 0.3051, 0.9472, 0], ["O", "4g", 0.4423, 0.3366, 0], ["N", "4g", 0.2646, 0.7733, 0], ["N", "4g", 0.4561, 0.1577, 0], ["H", "4g", 0.1298, 0.5713, 0], ["H", "4g", 0.1538, 0.7794, 0], ["H", "4g", 0.1919, 0.4716, 0], ["H", "4g", 0.3111, 0.7122, 0], ["H", "4g", 0.3931, 0.1023, 0]]}}, "notes_on_the_results": {"notes": ["DFT reaches this structure both by itself and after a learned potential has taken the relaxation's first steps. No distortion of lower symmetry was looked for, except any that an order of spins or orbitals brings, so the crystal may be unstable against one.", "Its volume ends 7% smaller than in the measured structure from which it began.", "The relaxed crystal is itself among the listed phases, one from the Materials Project, and the Materials Project or the COD lists a sample in its space group.", "No moments survive from a start with parallel spins.", "The band gap is indirect, from the zone-boundary point k = (0.5, 0.5, 0.5) to Γ. The least direct gap lies at the zone-boundary point k = (0.5, 0.5, 0.5). Here k is in the reciprocal axes of the conventional cell."]}, "run_times": {"relaxation_and_ground_state": ["The learned potential PET-MAD, first guess at the structure, which DFT may not use (64 atoms): 20 s on 4 vCPUs (Intel Xeon).", "r²SCAN+rVV10 single point, 3 runs (64 atoms): from 13 s (72 k-points) to 18 s (18 k-points, spin-polarised) on 16 vCPUs (AMD EPYC), summing to 45 s.", "r²SCAN+rVV10 relaxation, 2 runs (64 atoms, 8 steps): 21 s (18 k-points) and 21 s (12 k-points) on 16 vCPUs (AMD EPYC).", "r²SCAN+rVV10 single point with band energies, 2 runs (64 atoms, 18 k-points): 14 s (bands at 16 k-points) and 19 s (bands at 43 k-points) on 16 vCPUs (AMD EPYC).", "Together these used 33 vCPU-minutes."]}}